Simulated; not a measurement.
{"formula": "RhPS", "space_group": "Pca2_1", "property": "band gap", "method": {"name": "HSE06, without phonons or spin–orbit coupling, but for the values that name the coupling", "program": "dft"}, "notes": ["HSE06's band edges were sought on its k-mesh, at points where the ground state's bands lie at or near their edges, and where its own levels pointed to a narrower gap. So a place that symmetry doesn't fix is usually taken from those bands, and is only rough.", "Coordinates of k are in the reciprocal axes of the conventional cell."], "structure": {"cell": {"a": 5.661, "b": 5.698, "c": 5.641}, "sites": [["Rh", "4a", 0.0091, 0.2408, 0], ["P", "4a", 0.1094, 0.1342, 0.387], ["S", "4a", 0.1096, 0.6431, 0.1043]], "relaxed_in": "r²SCAN", "starting_structure": "a calculated one from the Open Quantum Materials Database"}, "values": {"band_gap_eV": 2.19, "gap_type": "indirect", "valence_top_at": "near k = (0.41, 0.44, 0)", "conduction_bottom_at": "near k = (0.4, 0.5, 0.4)", "least_direct_gap_eV": 2.52, "least_direct_gap_at": "near k = (0.43, 0.37, 0.03)", "band_gap_with_spin_orbit_eV": 2.16}, "ground_state": {"method": "r²SCAN", "program": "dft", "energy_above_hull_meV_per_atom": 0, "band_gap_eV": 1.63, "magnetic_order": "none"}, "notes_on_the_results": {"notes": ["The gap with spin–orbit coupling is HSE06's, less the 0.03 eV that the coupling takes from the gap in r²SCAN on this structure."], "on_the_method": {"known_error": "In our tests on 13 compounds of Ru, Rh or Os without moments, to which it gave under 2.3 eV, HSE06's gap was always wider than the measured one, by 0.35 eV on average."}}, "run_times": {"this_property": ["HSE06 single point with band energies (12 atoms, 54 k-points, bands at 11 k-points): 37 s on 16 vCPUs (AMD EPYC).", "r²SCAN+SOC single point with band energies (12 atoms, 54 k-points, with a search for the band edges over many further k-points): 36 s on 16 vCPUs (AMD EPYC).", "Together these used 19 vCPU-minutes.", "Of these, the runs added for a study of the band edges with spin–orbit coupling (methods run: r²SCAN+SOC) used 9.6 vCPU-minutes.", "A calculation may also rest on runs that weren't added for it."]}}